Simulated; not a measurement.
{"formula": "CeNiIn", "space_group": "P-62m", "property": "a calculation that gave no result", "of": {"calculation": "a slab", "settings": {"faces": 3, "most_electrons": 2100, "hybrid_electrons": 1200, "states": true, "thickness": 12, "hybrid": false}, "face": "(1 1 -2 1)", "cut": "1 of 2"}, "method": {"name": "a slab, for the crystal as relaxed in r²SCAN", "program": "dft"}, "notes": ["The remaining notes are on the crystal's structure and ground state.", "r²SCAN leaves the 4f electron of trivalent Ce at the Fermi level, which can make an insulator a metal. A partly filled 4f shell has several states in r²SCAN, and a calculation can end in one that is up to 0.1 eV per atom above the lowest."], "caution": "Some of these results are doubtful; see the notes after them.", "structure": {"cell": {"a": 7.491, "c": 3.922}, "sites": [["Ce", "3f", 0.4171, 0, 0], ["Ni", "1a", 0, 0, 0], ["Ni", "2d", "1/3", "2/3", 0.5], ["In", "3g", 0.7548, 0, 0.5]], "relaxed_in": "r²SCAN", "starting_structure": "a calculated one from the Materials Project"}, "ground_state": {"method": "r²SCAN", "program": "dft", "energy_above_hull_meV_per_atom": 0, "magnetic_order": "antiferromagnetic", "kind_of_order_is_decided_in_this_method": false}, "notes_on_the_results": {"notes": ["Those differ slightly, which adds to the error of any difference between the runs, and can by itself fail a check.", "The slab of (1 1 -2 1) gave no values. A run needed more time or memory than it was given.", "The remaining notes are on the crystal's structure and ground state.", "The magnetic order is undecided, since the lowest states are too close to rank with confidence. Only some starts reach its moments, and DFT often gives such a metal moments that the real one lacks, so this one's may not be real.", "In its magnetic order, a distortion shifts atoms by up to 0.03 Å, which is averaged out in the structure that is given."]}, "run_times": {"this_calculation": ["The learned potential PET-OMat, first guess at the structure, which DFT may not use (18 atoms): 9 s on 4 vCPUs (AMD EPYC).", "The learned potential PET-OMat, screening and relaxations of candidate slabs, 4 runs: from 14 s (at most 97 atoms) to 2.2 min (at most 96 atoms, 8 faces) on 16 vCPUs, summing to 3.6 min.", "r²SCAN relaxation in a fixed cell, with its SCF unconverged, 5 runs (spin-polarised, cell with vacuum): from 22 min (18 atoms, 50 k-points) to 9.3 h (72 atoms, 12 k-points) on 16 vCPUs, summing to 17 h.", "r²SCAN relaxation in a fixed cell, with its SCF unconverged, 2 runs (72 atoms, 12 k-points, spin-polarised, cell with vacuum): 62 to 63 min each on 32 vCPUs.", "r²SCAN relaxation in a fixed cell, out of memory, 3 runs (spin-polarised, cell with vacuum): from 2 s (54 atoms, 15 k-points) to 3 s (72 atoms, 12 k-points) on 32 vCPUs (Intel Xeon), summing to 8 s.", "r²SCAN relaxation in a fixed cell (18 atoms, 50 k-points, spin-polarised, cell with vacuum, 7 steps): 60 min on 32 vCPUs (Intel Xeon).", "r²SCAN single point, with its SCF unconverged (18 atoms, 112 k-points, spin-polarised, cell with vacuum): 16 min on 16 vCPUs (AMD EPYC).", "r²SCAN single point (18 atoms, 112 k-points, spin-polarised, cell with vacuum): 73 min on 32 vCPUs (Intel Xeon).", "r²SCAN single point (18 atoms, 560 k-points, spin-polarised): 3.2 min on 16 vCPUs (Intel Xeon).", "Together these used 409 vCPU-hours."]}}